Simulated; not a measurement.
{"formula": "AgC2O2", "space_group": "P2_1/c", "property": "orbital make-up of the electronic states", "method": {"name": "r²SCAN+rVV10, with Löwdin's projections of the states", "program": "our DFT code", "known_error": "In our tests on 61 crystals, our DFT code and VASP agreed within 0.05 eV on a centre and 1 point on a share nine times in ten, but another choice of orbitals often changes a share by 10 to 60% of itself, and typically moves a centre by 0.1 eV, or by 0.3 for an early metal's d and 0.7 for a metal's p."}, "notes": ["Our DFT code projects the states on free atoms' orbitals, made orthogonal by Löwdin's method, and our own script averages over energy, so counts and shares are approximate.", "A shell's centre is the mean energy of the middle 80% of its filled states, over all its element's atoms, and its marks are the means around their 10% and 90% points. Its count includes its share of the bonds, so a formally empty shell has one too.", "Energies are from the valence-band top, and states are counted down to −12 eV. A shell may have gaps between its marks, so its centre is a mean and needn't be a level. Weight in a distant band can pull a mark far out, and the centre too.", "The shares of the highest filled and the lowest empty state are means over any states that are degenerate with them. Those within 0.3 eV can differ, since a flatter band nearby can outweigh that state.", "The remaining notes are on the crystal's structure and ground state.", "r²SCAN+rVV10 puts Cu's and Ag's filled d levels too high, so such a compound's gap is typically 0.8 to 1.5 eV too narrow, and can close."], "caution": "Some of these results are doubtful; see the notes after them.", "structure": {"cell": {"a": 3.283, "b": 6.534, "c": 11.193, "beta": 79.29}, "sites": [["Ag", "4e", 0.387, 0.0198, 0.3356], ["C", "4e", 0.0158, 0.5457, 0.5875], ["C", "4e", 0.1143, 0.1426, 0.0172], ["O", "4e", 0.0271, 0.6148, 0.6916], ["O", "4e", 0.2539, 0.1824, 0.53]], "relaxed_in": "r²SCAN+rVV10", "starting_structure": "a calculated one from the Materials Cloud three-dimensional crystals database, as copied in the data set Massive Atomic Diversity"}, "values": {"filled_shells": {"Ag 4d": {"electrons_per_atom": 9.9, "centre_eV": -1.91, "lower_mark_eV": -3.3, "upper_mark_eV": -1.0}, "C 2p": {"electrons_per_atom": 2.2, "centre_eV": -6.49, "lower_mark_eV": -10.3, "upper_mark_eV": -1.4}, "O 2p": {"electrons_per_atom": 4.7, "centre_eV": -4.86, "lower_mark_eV": -8.4, "upper_mark_eV": -0.8}}, "shares_within_0.3_eV_of_the_valence_band_top_percent": {"O 2p": 54, "Ag 4d": 24, "C 2p": 17, "the rest": 6}, "shares_within_0.3_eV_of_the_conduction_band_bottom_percent": {"C 2p": 6, "O 2p": 4, "Ag 4d": 2, "the rest": 87}, "shares_of_the_highest_filled_state_percent": {"O 2p": 55, "Ag 4d": 25, "C 2p": 16, "the rest": 5}, "shares_of_the_lowest_empty_state_percent": {"C 2p": 6, "O 2p": 3, "Ag 4d": 3, "the rest": 89}}, "ground_state": {"method": "r²SCAN+rVV10", "program": "our DFT code", "energy_above_hull_meV_per_atom": 432, "magnetic_order": "none"}, "notes_on_the_results": {"notes": ["What a shell has below the lowest energy that is counted, as in the 2s bands of N, O and F, is left out, so its count can be short. That limit may run through a band here, so the marks and centres of C 2p may depend on it.", "The rest of the states lies in shells that aren't named, such as most elements' outer s, or in no orbital, as between the atoms. At the conduction-band bottom it is so large that the named shells are a poor description. Most metals' empty p shells aren't projected on, so their neighbours' counts and shares take in part of that weight.", "The remaining notes are on the crystal's structure and ground state.", "The crystal's relaxation moved far from the starting structure.", "The crystal's strongest bonds, judged by their lengths, formed layers before its relaxation, and now form a three-dimensional network.", "Another structure of this formula, one from the Materials Project in space group C2/c, lies 8 meV per atom below the crystal."]}, "run_times": {"this_property": ["Our DFT code, r²SCAN+rVV10 single point with density of states (20 atoms, 96 k-points, 765-point k-mesh for the density of states): 32 s on 16 vCPUs (AMD EPYC)."]}}